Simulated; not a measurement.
{"formula": "BaCuScTe2Se", "space_group": "Cmcm", "property": "orbital make-up of the electronic states", "method": {"name": "r²SCAN+rVV10, with Löwdin's projections of the states", "program": "our DFT code", "known_error": "In our tests on 61 crystals, our DFT code and VASP agreed within 0.05 eV on a centre and 1 point on a share nine times in ten, but another choice of orbitals often changes a share by 10 to 60% of itself, and typically moves a centre by 0.1 eV, or by 0.3 for an early metal's d and 0.7 for a metal's p."}, "notes": ["Our DFT code projects the states on free atoms' orbitals, made orthogonal by Löwdin's method, and our own script averages over energy, so counts and shares are approximate.", "A shell's centre is the mean energy of the middle 80% of its filled states, over all its element's atoms, and its marks are the means around their 10% and 90% points. Its count includes its share of the bonds, so a formally empty shell has one too.", "Energies are from the valence-band top, and states are counted down to −12 eV, or −17 for Ba 5p, Sc 3d, Te 5s, Te 5p and Se 4p. A shell may have gaps between its marks, so its centre is a mean and needn't be a level. Weight in a distant band can pull a mark far out, and the centre too.", "The shares of the highest filled and the lowest empty state are means over any states that are degenerate with them. Those within 0.3 eV can differ, since a flatter band nearby can outweigh that state.", "The rest of the states lies in shells that aren't named, such as most elements' outer s, or in no orbital, as between the atoms. Most metals' empty p shells aren't projected on, so their neighbours' counts and shares take in part of that weight.", "The empty d shell of Ba is projected on for the shares, and not for the counts.", "The d shells of Ba and Sc are wide enough to take in part of the neighbours' states, so their weight in the filled states can be too high.", "These states are calculated without spin–orbit coupling, which would split Ba 5p, Se 4p and Te 5p.", "The remaining notes are on the crystal's structure and ground state.", "r²SCAN+rVV10 puts Cu's and Ag's filled d levels too high, so such a compound's gap is typically 0.6 to 1.1 eV too narrow, and can close.", "With spin–orbit coupling a gap in r²SCAN+rVV10 is usually too narrow, so it needn't be nearer the real one than the gap without."], "values": {"filled_shells": {"Ba 5p": {"electrons_per_atom": 6.0, "centre_eV": -13.61, "lower_mark_eV": -14.1, "upper_mark_eV": -12.7}, "Cu 3d": {"electrons_per_atom": 9.8, "centre_eV": -2.3, "lower_mark_eV": -3.6, "upper_mark_eV": -1.1}, "Sc 3d": {"electrons_per_atom": 1.7, "centre_eV": -2.71, "lower_mark_eV": null, "upper_mark_eV": -1.1}, "Te 5s": {"electrons_per_atom": 1.8, "centre_eV": -11.06, "lower_mark_eV": -11.7, "upper_mark_eV": -9.5}, "Te 5p": {"electrons_per_atom": 5.0, "centre_eV": -2.64, "lower_mark_eV": -4.4, "upper_mark_eV": -1.0}, "Se 4p": {"electrons_per_atom": 5.0, "centre_eV": -3.47, "lower_mark_eV": -4.9, "upper_mark_eV": -1.1}}, "shares_within_0.3_eV_of_the_valence_band_top_percent": {"Te 5p": 45, "Cu 3d": 25, "Se 4p": 24, "Sc 3d": 3, "Ba 5d": 1, "the rest": 2}, "shares_within_0.3_eV_of_the_conduction_band_bottom_percent": {"Sc 3d": 58, "Ba 5d": 24, "Te 5p": 5, "Cu 3d": 3, "Se 4p": 3, "the rest": 8}, "shares_of_the_highest_filled_state_percent": {"Te 5p": 46, "Se 4p": 28, "Cu 3d": 24, "the rest": 1}, "shares_of_the_lowest_empty_state_percent": {"Sc 3d": 55, "Ba 5d": 28, "Cu 3d": 5, "Se 4p": 3, "Te 5p": 2, "the rest": 8}}, "structure": {"cell": {"a": 4.225, "b": 14.522, "c": 10.556}, "sites": [["Ba", "4c", 0, 0.2656, 0.25], ["Cu", "4c", 0, 0.5277, 0.25], ["Sc", "4a", 0, 0, 0], ["Te", "8f", 0, 0.3652, 0.5535], ["Se", "4c", 0, 0.9393, 0.25]], "relaxed_in": "r²SCAN+rVV10", "starting_structure": "a calculated one from the Open Quantum Materials Database"}, "ground_state": {"method": "r²SCAN+rVV10", "program": "our DFT code", "energy_above_hull_meV_per_atom": 4, "magnetic_order": "none"}, "notes_on_the_results": {"notes": ["Part of Sc 3d lies far down, among the s bands, which pull its lower mark down to −7.5 eV, so that isn't given as a value.", "The highest energy at which Ba 5p holds most of the states is −13.22 eV, with no empty range between that and the next filled states."]}, "run_times": {"this_property": ["Our DFT code, r²SCAN+rVV10 single point with density of states, 2 runs (12 atoms, 147 k-points, 1,176-point k-mesh for the density of states): 39 to 48 s each on 16 vCPUs (AMD EPYC).", "Of these, the runs added for the analysis of the shells (methods run: r²SCAN+rVV10) used 10 vCPU-minutes.", "Of these, the runs added for the analysis of the band edges (methods run: r²SCAN+rVV10) used 13 vCPU-minutes.", "A calculation may also rest on runs that weren't added for it."]}}